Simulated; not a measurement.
{"formula": "InAl2As3", "space_group": "Cc", "property": "point defect", "of": {"defect": "interstitial H"}, "method": {"name": "r²SCAN+rVV10 supercell at one k-point, searched from several starting structures in PBEsol, corrected for its size, and set against HSE06's band edges", "program": "VASP 6.6.1, with our DFT code for the band edges and the permittivity, and pydefect 0.10.1 for the correction", "known_error": "Hydrogen's levels were 0.07 eV from measured ones on average in eight semiconductors; formation energies were 0.5 eV off for Schottky and Frenkel pairs, nearly all in halides, and a like calculation of neutral oxygen vacancies was 0.8 eV off."}, "notes": ["Charges from +1 to −1 were calculated, in a supercell of 48 atoms whose images lie 10.8 Å apart. There, at one mean-value k-point, away from Γ, VASP relaxed ten defect structures with PBEsol, and then, with r²SCAN+rVV10, the best at each charge that the defect held. A relaxation stops, often at its first step in the second functional, once it is predicted to gain under 4 meV more in the first or 8 meV in the second, and that gain is counted. One that runs out of steps may have up to 50 meV left. The size correction (after Kumagai and Oba) uses a static permittivity of 11.4 to 11.6 by axis.", "H₂ is taken as no richer than at 1000 K and 1 bar, and all else is at 0 K.", "Only its likeliest places were calculated, so a lower one may have been missed. Only the nearest neighbours are listed, so longer bonds may be left out.", "The remaining notes are on the crystal's structure and ground state.", "The gap in r²SCAN+rVV10 is typically 20 to 30% too narrow, by our tests."], "values": {"host_band_gap_eV": 2.04, "stable_charges": [1, -1], "transition_levels": [{"charges": "+1/-1", "above_valence_band_eV": 0.93, "below_conduction_band_eV": 1.11}], "formation_energy_with_fermi_level_at_valence_band_top_eV": {"+1": 1.1, "0": 2.73, "-1": 2.95}, "formation_energy_with_fermi_level_in_mid_gap_eV": 1.93, "growth_for_these_energies": {"favours_the_defect": "most", "chemical_potentials_from_elements_at_0_K_eV": {"H": -0.71}, "in_equilibrium_with": ["H₂ gas at 1000 K and 1 bar"]}}, "structure": {"cell": {"a": 7.094, "b": 12.304, "c": 7.09, "beta": 109.35}, "sites": [["In", "4a", 0, 0.0862, 0], ["Al", "4a", 0.0007, 0.2534, 0.5007], ["Al", "4a", 0.0006, 0.4172, 1], ["As", "4a", 0.1075, 0.4178, 0.3675], ["As", "4a", 0.1329, 0.2605, 0.8693], ["As", "4a", 0.1367, 0.0926, 0.3901]], "relaxed_in": "r²SCAN+rVV10", "starting_structure": "a calculated one from the Alexandria database"}, "ground_state": {"method": "r²SCAN+rVV10", "program": "our DFT code", "energy_above_hull_meV_per_atom": 3, "magnetic_order": "none"}, "notes_on_the_results": {"notes": ["Aligned by the mean electrostatic potential, HSE06's valence-band top lies 0.20 eV below r²SCAN+rVV10's, and its conduction-band bottom 0.10 eV above r²SCAN+rVV10's, whose gap is 1.74 eV with the supercell's settings. Unless it is said below, a deep level stays put while those edges move, so its depth changes by that edge's shift.", "The level (+1/−1) takes more than one electron at once (negative U), and there the charge 0 lies 0.71 eV higher.", "At a charge of +1, it has 1 As at 1.50 Å. At a charge of −1, it has 2 Al at 1.74 to 2.08 Å."]}, "run_times": {"this_property": ["Our DFT code, r²SCAN single point, 2 runs (12 atoms): 22 s (36 k-points) and 24 s (135 k-points) on 4 vCPUs.", "Our DFT code, r²SCAN single point with band energies, 3 runs (12 atoms): from 26 s (4×4×4 k-mesh, bands at 4 k-points) to 30 s (36 k-points, bands at 64 k-points) on 4 vCPUs (Intel Xeon), summing to 83 s.", "Our DFT code, HSE06 single point with band energies (12 atoms, 36 k-points, bands at 2 k-points): 85 s on 16 vCPUs (AMD EPYC).", "Our DFT code, r²SCAN DFPT Γ-point phonons, permittivity and Born charges with their ground state (12 atoms, 60 k-points, 6×6×6 k-mesh for the density and further k-points of its own for the field's response): 10 min on 4 vCPUs (Intel Xeon 6975P-C).", "pydefect, finite-size charge corrections, 10 runs: 2 to 3 s each on 4 vCPUs, summing to 22 s.", "Its runs, timed or not, include those on the perfect crystal, and any on an element, but not those behind its hull of competing phases."]}}